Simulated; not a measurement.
{"formula": "ZnIn2SnAs4", "space_group": "I-42m", "property": "relaxed structure and formation energy", "method": {"name": "r²SCAN+rVV10", "program": "dft", "known_error": "On compounds with a large volume per atom in our tests, it missed measured formation enthalpies by 0.06 eV per atom and volumes by 1.7% on average. Its competing phases and elements may have used any of our builds. Put on one zero, their energies agreed within 0.13 meV per atom in nine of ten, but about one magnetic run in fifty ended in another state."}, "notes": ["A learned potential took the relaxation's first steps, and DFT finished it. No distortion of lower symmetry was looked for, except any that an order of spins or orbitals brings, so the crystal may be unstable against one.", "The values with spin–orbit coupling rest on a further run, with no atom moved. All the others leave it out.", "The hull is built from a list of measured and predicted phases of these elements, in the same method. Most of those were relaxed by a learned potential and then loosely by DFT, which in a few left the potential's cell as it was.", "Our list of phases has no other structure of this formula, so none was compared.", "The relaxed crystal is itself among the listed phases, one from the Materials Project.", "Its two gaps alone don't show whether spin–orbit coupling has inverted the bands.", "With spin–orbit coupling a gap in r²SCAN+rVV10 is usually too narrow, unless the bands are inverted, so it needn't be nearer the real one than the gap without."], "caution": "Some of these results are doubtful; see the notes after them.", "values": {"formation_energy_eV_per_atom": -0.298, "energy_above_hull_meV_per_atom": 6, "cohesive_energy_eV_per_atom": 3.13, "band_gap_eV": 0.21, "gap_is_direct": true, "least_direct_gap_eV": 0.21, "density_g_per_cm3": 5.58, "volume_Å3_per_atom": 26.52, "magnetic_order": "none", "formation_energy_with_spin_orbit_eV_per_atom": -0.298, "band_gap_with_spin_orbit_eV": 0.11, "least_direct_gap_with_spin_orbit_eV": 0.11, "dimensions_of_bonding": 3, "is_polar": false, "nearest_neighbours_Å": {"Zn–As": 2.47, "In–As": 2.62, "Sn–As": 2.62}, "neighbours": {"Zn": "4 As at 2.47 Å [ZnAs₄ tetrahedron]", "In": "4 As at 2.62 Å [InAs₄ tetrahedron]", "Sn": "4 As at 2.62 Å [SnAs₄ tetrahedron, angles 107 to 114°]", "As": "1 Zn at 2.47 Å, 1 Sn at 2.62 Å and 2 In at 2.62 Å"}, "lowest_mixture_of_other_formulas": [{"formula": "InAs", "space_group": "F-43m", "share_of_atoms": 0.5, "formation_energy_eV_per_atom": -0.36, "structure_is_from": "the Materials Project"}, {"formula": "ZnSnAs2", "space_group": "I-42d", "share_of_atoms": 0.5, "formation_energy_eV_per_atom": -0.249, "structure_is_from": "the Materials Project"}], "energy_above_that_mixture_meV_per_atom": 6}, "structure": {"cell": {"a": 5.955, "c": 11.964}, "sites": [["Zn", "2a", 0, 0, 0], ["In", "4d", 0, 0.5, 0.25], ["Sn", "2b", 0, 0, 0.5], ["As", "8i", 0.2389, 0.2389, 0.1193]], "relaxed_in": "r²SCAN+rVV10", "before_relaxation": {"source": "a calculated one from the Materials Project", "space_group": "I-42m", "cell": {"a": 6.083, "c": 12.097}, "sites": [["Zn", "2a", 0, 0, 0], ["In", "4d", 0, 0.5, 0.25], ["Sn", "2b", 0, 0, 0.5], ["As", "8i", 0.2391, 0.2391, 0.119]]}}, "notes_on_the_results": {"notes": ["With a gap as narrow as this crystal's, r²SCAN+rVV10 can put the wrong valley lowest, as it does in Ge.", "Through its 4 As, Zn shares corners with 8 In and 4 Sn. Through its 4 As, In shares corners with 4 Zn, 4 In (In–As–In 107°) and 4 Sn. Through its 4 As, Sn shares corners with 4 Zn and 8 In.", "The formation energy is relative to hcp Zn, fcc In, grey Sn and grey As.", "No moments survive from a start with parallel spins.", "The band gap is direct, at Γ.", "In r²SCAN+rVV10, a gap as narrow as this crystal's is often half the real one, or less."]}, "run_times": {"relaxation_and_ground_state": ["The learned potential PET-MAD, first guess at the structure, which DFT may not use (8 atoms): 10 s on 4 vCPUs (AMD EPYC).", "r²SCAN+rVV10 single point, 6 runs (8 atoms): from 9 s (75 k-points, light settings) to 20 s (75 k-points, spin-polarised) on 4 vCPUs (AMD EPYC), summing to 85 s.", "r²SCAN+rVV10 relaxation (8 atoms, 5×5×5 k-mesh, 5 steps): 21 s on 4 vCPUs (AMD EPYC).", "r²SCAN+rVV10 single point with band energies, 3 runs (8 atoms, 147 k-points): from 13 s (bands at 3 k-points) to 24 s (bands at 70 k-points) on 4 vCPUs (AMD EPYC), summing to 52 s.", "r²SCAN+rVV10+SOC single point with band energies, 2 runs (8 atoms, 75 k-points): 10 s (bands at 8 k-points) and 15 s (with a search for the band edges over many further k-points) on 16 vCPUs (AMD EPYC).", "Together these used 18 vCPU-minutes."]}}